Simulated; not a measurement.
{"formula": "Si", "space_group": "Fd-3m", "property": "point defect", "of": {"defect": "interstitial Na"}, "method": {"name": "HSE06 supercell at one k-point, with the atoms relaxed from where r²SCAN left them after a search in PBEsol, and corrected for its size, with r²SCAN's changes of energy in a larger supercell of 128 atoms", "program": "VASP 6.6.1, with our DFT code for the band gap and the permittivities, and pydefect 0.10.1 for the correction", "known_error": "This sort of defect wasn't checked systematically, but donors' levels deeper than 0.1 eV were 0.3 eV from measured ones on average, and anion vacancies' 0.5 eV; those tests had no larger supercell and no relaxation in the hybrid. This method failed a later check on impurities of many sorts, though it would have passed without the cases in Ge. It missed 11 of 52 measured levels, and we allowed at most a fifth. With each missed one put at a band edge, it was off by 17% of the gap on average, and a guess of mid-gap by 24%. That leaves out 54 more, which it hadn't settled or hadn't been run for. Of the 33 in hosts other than Ge it missed 2, and was off by 9%, against that guess's 24%."}, "notes": ["Charges from +1 to −1 were calculated, in a supercell of 54 atoms whose images lie 11.5 Å apart. There, at one mean-value k-point, away from Γ, VASP relaxed five defect structures with PBEsol, and then, with r²SCAN, the best at each charge that the defect held. A relaxation stops, often at its first step in the second functional, once it is predicted to gain under 4 meV more in the first or 8 meV in the second, and that gain is counted. One that runs out of steps may have up to 50 meV left. The size correction (after Kumagai and Oba) uses a static permittivity of 11.7.", "Only the nearest neighbours are listed, so longer bonds may be left out.", "A shallow level's depth isn't the hybrid's own, since the model takes its mass and permittivity from the study in r²SCAN."], "caution": "Some of these results are doubtful; see the notes after them.", "values": {"host_band_gap_eV": 1.15, "stable_charges": [1, 0], "transition_levels": [{"charges": "+1/0", "above_valence_band_eV": 1.12, "below_conduction_band_eV": 0.03, "kind": "shallow donor"}]}, "measured": ["Measured on Si (Fd-3m): defect level below the conduction band 0.032 eV (for Na, donor, interstitial, ion-implanted, annealed 670 C).", "Measured on Si (Fd-3m): defect level below the conduction band 0.032 eV (for Na, donor, interstitial, implanted, annealed 670 C).", "Measured on Si (Fd-3m): defect level below the conduction band 0.032 eV (for Na, donor, interstitial, implanted, annealed 720 C)."], "structure": {"origin_choice": 2, "cell": {"a": 5.444}, "sites": [["Si", "8a", 0.125, 0.125, 0.125]], "relaxed_in": "r²SCAN", "starting_structure": "a measured one from the Crystallography Open Database"}, "ground_state": {"method": "r²SCAN", "program": "our DFT code", "energy_above_hull_meV_per_atom": 0, "magnetic_order": "none"}, "notes_on_the_results": {"notes": ["VASP then relaxed the perfect cell and two of the defect's structures in HSE06, on the same lattice. The perfect cell's atoms hardly moved. The valence-band top is the perfect cell's highest level, moved by r²SCAN's step from its k-point to the true top, and the gap of 1.1 eV is HSE06's by our DFT code.", "With r²SCAN, VASP also relaxed the states that are stable or nearly so in a larger supercell, of 128 atoms whose images lie 15.4 Å apart, and corrected them likewise. That changed their energies by −0.04 eV at +1. HSE06 wasn't run in that cell, and its energies at those charges are given the same changes.", "As the Fermi level rises through the gap, the defect's charge goes from +1 to 0. (+1/0) is shallow: no deeper state of its electron was found, and a hydrogen-like model with a calculated band mass of 0.28 free-electron masses binds it by roughly 0.028 eV. No negative state was found to be stable in the gap.", "Counting from the valence-band top, the study from r²SCAN's energies, in the same gap, has (+1/0) shallow, about 0.028 eV from the conduction-band bottom by a hydrogen-like model.", "At a charge of +1, it has 10 Si at 2.48 to 2.78 Å.", "In HSE06 some of the charge is in a band at a charge of 0, so that state is left out.", "The defect's own relaxation in HSE06 gained 0.00 eV at +1.", "These further numbers aren't settled. A state at a charge of 0 isn't counted, since some of the charge is in a band. If it is counted, then by HSE06's own states, at +1 and 0, (+1/0) lies 0.21 eV inside the conduction band. The energy of so spread an electron depends on the cell. At its one k-point, the perfect crystal's lowest empty level lies 0.52 eV above the conduction-band bottom, and the electron gains up to 0.12 eV by exchange with itself.", "The remaining notes are on the crystal's structure and ground state.", "At its size, the gap in r²SCAN is typically 20 to 40% too narrow, by our tests, and can be under half the real one."]}, "run_times": {"this_property": ["Our DFT code, r²SCAN single point (2 atoms, 6×6×6 k-mesh): 5 s on 4 vCPUs (Intel Xeon).", "Our DFT code, HSE06 single point with band energies (2 atoms, 7×7×7 k-mesh, bands at 3 k-points): 4 s on 16 vCPUs (Intel Xeon).", "Our DFT code, r²SCAN single point with band energies (2 atoms, 432 k-points, bands at 4 k-points): 5 s on 4 vCPUs (Intel Xeon).", "Our DFT code, r²SCAN DFPT Γ-point phonons, permittivity and Born charges with their ground state (2 atoms, 7×7×7 k-mesh, 12×12×12 k-mesh for the density and further k-points of its own for the field's response): 14 s on 4 vCPUs (Intel Xeon).", "pydefect, finite-size charge corrections, 7 runs: 2 s each on 4 vCPUs (Intel Xeon), summing to 14 s.", "Its runs, timed or not, include those on the perfect crystal, and the semilocal search for the defect's structures."]}}